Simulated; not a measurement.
{"step": "TaH3Cp2* → TaH2Cp2* + H*", "abbreviations": {"Cp": "cyclopentadienyl, C5H5"}, "face": "TaSi₂(10-12)", "about": "Part of a network of reactions for the thermal atomic layer deposition of TaSi2 on itself. The slab was cut from the crystal at rev-vdW-DF2's lattice (a = 4.800, c = 6.586 Å), and is 7.6 Å thick, with its lowest 52% of atoms held and Si outermost. In rev-vdW-DF2 it had the lowest surface energy of 24 endings of 6 low-index faces that aren't polar, each in its smallest cell, at chemical potentials midway between those of the film's equilibria with its two neighbouring solids. In rev-vdW-DF2's tests of this slab with Cl, CO and an adatom, a finer k-mesh than the energies' moved an energy of adsorption by up to 0.009 eV (0.6%), a wider cell (where the site was the same) by 0.01 eV (0.7%), and more held layers by 0.06 eV (3.8%), where the percentages are of those energies' mean size.", "method": "Plane-wave PAW DFT in our DFT code. rev-vdW-DF2 made the structures and vibrations, from starts that learned potentials proposed, and r²SCAN+rVV10, optB88-vdW and RPBE are single points on those structures. optB88-vdW is close kin to rev-vdW-DF2, so their agreement shows little, and RPBE has no dispersion, so it binds large fragments too weakly. A star marks what is adsorbed. Each fragment is alone in its cell on a clean face, where a film that grows is crowded and rough. Energies are electronic, with no zero-point energy unless they say so. The slab is Ta36Si80, with its lowest 60 atoms held, in a cell of 2.04 nm² by 27.5 Å, with a dipole correction. Its k-mesh is 2×2 shifted for structures and 2×2 shifted for energies, which are extrapolated from a Gaussian smearing of 0.2 eV. Each energy had a search for lower electronic states. rev-vdW-DF2's also tested for a magnet, and the other methods have spin only where it found one. Wavenumbers are with the slab held still, so by the reduced mass the stretch of a bond to one of its atoms is too low, by up to about half where that atom is much the lighter. Reactants and products are each at their lowest found, and apart, from runs that aren't among those timed here. For a metal complex that any cycle doses, a whole silane, H2, O2, O3 and N2O, that is only among the forms in which it lands from the gas. Free molecules and solids were relaxed in rev-vdW-DF2 too, in cells and meshes of their own, and each method has one cutoff for them and the slab. Atoms count as bonded within 1.22 times the sum of their covalent radii plus 0.1 Å, and hollows of different stacking aren't told apart.", "search": "The learned potential PET-MAD began 18 scans and 40 guesses with the bonds half made, and refined the lowest, which it also tried at 24 other places. Another learned potential climbed from 32 copies of the lowest tops. DFT tried 4 of the lowest paths, and a lower one may exist. Moves between sites and conformers are taken to be faster than the step. One calculator jumped between all these structures, which is the likely cause of any warning on its trajectory's energy.", "known_errors": ["Against 15 barriers of small molecules on Ru, Rh, Ir and NiAl, derived from measurements (three are those of functionals that match molecular beams, one of them RPBE), the mean absolute error was 0.41 eV (46% of the mean size) in rev-vdW-DF2, 0.50 (55%) in r²SCAN+rVV10, 0.35 (39%) in optB88-vdW and 0.16 (18%) in RPBE. On average rev-vdW-DF2 put the 7 from the gas 0.56 eV (77%) too low, the 5 splittings on the surface 0.29 eV (31%) too low and the 3 recombinations 0.28 eV (22%) too high. In rev-vdW-DF2, 29 differences between them of over 0.2 eV (0.87 on average) were 58% off, and 86% had the right sign. So rev-vdW-DF2 missed our pass mark (0.2 eV and 25%, with differences under 50% off and 85% right in sign). RPBE met it. Trends between faces are barely tested. No measured case had a halogen, a precursor or a large ligand, or was on Mo or a silicide.", "In all 26 whole reactions that were checked against tabulated enthalpies (of metal halides, carbonyls and RuO₄), all four methods put the way from the gaseous precursor to the film too far uphill, by a mean 1.6 to 1.9 eV a molecule (47% to 57% of the mean size). Their spread doesn't show this error, and how it's shared among the steps is unknown.", "A random 162 steps were searched again on PET-MAD alone, about three times as hard and from another seed. In rev-vdW-DF2 its top was over 0.1 eV lower (about 14% of a typical barrier) in 24, and that much higher in 11. Only 10 of the lower ones were converged saddles that lead to the products, and those were at most 0.5 eV lower.", "As a test of the program alone, VASP made r²SCAN+rVV10 single points on the same structures for 1099 steps of smaller fragments without spin. Its barriers differed from our DFT code's by a mean 0.004 eV (0.6% of their mean size), and by at most 0.03."], "outcome": "The top is a saddle that was converged on DFT's forces, with a negative curvature along its mode. DFT relaxations from its two sides gave the structures before and after it. Those could stop at 0.05 eV/Å, so either may be a shelf and no true minimum.", "top_above_the_reactants_eV": {"rev-vdW-DF2": 0.19, "r²SCAN+rVV10": 0.24, "optB88-vdW": 0.25, "RPBE": 0.34, "range": "0.15 eV, 59% of their mean size (0.06 eV without RPBE)"}, "top_above_the_free_molecule_eV": {"rev-vdW-DF2": -1.19, "r²SCAN+rVV10": -1.3, "optB88-vdW": -1.17, "RPBE": 0.32, "range": "1.62 eV, 163% of their mean size (0.13 eV without RPBE)", "signs": "differ, but only by RPBE's"}, "reaction_energy_eV": {"rev-vdW-DF2": -0.94, "r²SCAN+rVV10": -1.06, "optB88-vdW": -0.88, "RPBE": -0.78, "range": "0.28 eV, 31% of their mean size (0.18 eV without RPBE)", "signs": "agree"}, "rates": {"about": "By transition-state theory, at kT/h over the highest in free energy of the top and the two sides, with no tunnelling, diffusion or count of equivalent paths. Where two fragments meet, a constant is per site, and is to be multiplied by both coverages. The adsorbate's atoms vibrate harmonically on a rigid slab, with imaginary modes and those under 50 cm⁻¹ raised to that, which understates the entropy of what is loosely bound.", "°C": [200, 300, 400], "forward": {"rev-vdW-DF2_zero_point_change_to_the_top_eV": -0.03, "rev-vdW-DF2_prefactor_over_the_top_at_300_°C_per_s": "1.9e+12", "log10_rate_constant_per_s": {"rev-vdW-DF2": [10.5, 10.9, 11.1], "r²SCAN+rVV10": [10.0, 10.4, 10.7], "optB88-vdW": [9.9, 10.4, 10.7], "RPBE": [8.9, 9.5, 9.9], "range": [1.6, 1.4, 1.2], "range_without_RPBE": [0.6, 0.5, 0.4]}}, "backward": {"rev-vdW-DF2_zero_point_change_to_the_top_eV": -0.02, "rev-vdW-DF2_prefactor_over_the_top_at_300_°C_per_s": "3.9e+12", "log10_rate_constant_per_s": {"rev-vdW-DF2": [0.8, 2.8, 4.3], "r²SCAN+rVV10": [-1.1, 1.4, 3.0], "optB88-vdW": [0.8, 2.9, 4.4], "RPBE": [0.8, 2.9, 4.4], "range": [1.9, 1.5, 1.4], "range_without_RPBE": [1.9, 1.5, 1.4]}}, "from_the_gas": {"about": "Of an ideal gas that is trapped at every collision, and then either leaves or takes this step, on 15 sites a nm².", "collisions_per_site_and_s_at_10_Pa": [4600.0, 4100.0, 3800.0], "log10_chance_per_collision": {"rev-vdW-DF2": [0.0, 0.0, 0.0], "r²SCAN+rVV10": [0.0, 0.0, 0.0], "optB88-vdW": [0.0, 0.0, 0.0], "RPBE": [-9.0, -8.3, -7.8], "range": [9.0, 8.3, 7.8], "range_without_RPBE": [0.0, 0.0, 0.0]}}}, "in_rev-vdW-DF2": {"apart": {"TaH3Cp2*": "H to 1 Si; H to 1 Ta", "TaH2Cp2*": "Ta to 1 Si and 1 Ta; H to 1 Ta", "H*": "H to 1 Si and 1 Ta"}, "along_the_path": {"before": {"eV_against_the_top_on_the_structures_mesh": -0.19, "parting_Ta1–H24_Å": 1.9, "bonded": "H to 1 Si; H to 1 Ta"}, "top": {"eV_against_the_top_on_the_structures_mesh": 0.0, "parting_Ta1–H24_Å": 2.01, "bonded": "Ta to 1 Si and 1 Ta; H to 1 Si; H to 1 Ta"}, "after": {"eV_against_the_top_on_the_structures_mesh": -0.56, "parting_Ta1–H24_Å": 3.27, "bonded": "Ta to 1 Si and 1 Ta; H to 1 Ta; H to 2 Ta"}}, "at_the_top": {"bonds_to_the_slab_Å": {"Ta1–Si(s)": [3.03], "Ta1–Ta(s)": [3.41], "H22–Si(s)": [1.83], "H24–Ta(s)": [1.92]}, "own_bonds_Å": {"Ta1–C2": 2.43, "Ta1–C4": 2.4, "C2–C4": 1.42, "Ta1–C6": 2.39, "C4–C6": 1.42, "Ta1–C8": 2.42, "C6–C8": 1.43, "Ta1–C10": 2.45, "C2–C10": 1.43, "C8–C10": 1.42, "Ta1–C12": 2.41, "Ta1–C14": 2.42, "C12–C14": 1.42, "Ta1–C16": 2.44, "C14–C16": 1.42, "Ta1–C18": 2.43, "C16–C18": 1.42, "Ta1–C20": 2.41, "C12–C20": 1.43, "C18–C20": 1.42, "Ta1–H22": 1.82, "Ta1–H23": 1.79, "Ta1–H24": 2.01}, "bader_charge_e": -0.07, "bader_charges_e": {"Ta1": 1.8, "C2": -0.14, "C4": -0.13, "C6": -0.18, "C8": -0.13, "C10": -0.13, "C12": -0.14, "C14": -0.13, "C16": -0.13, "C18": -0.13, "C20": -0.14}, "work_function_eV": {"clean": 4.95, "with_it": 3.59}, "d_band_centre_of_the_bonded_atoms_when_clean_eV": 0.62, "largest_move_of_a_slab_atom_Å": 0.15, "wavenumbers_cm-1": "53i 44 47 56 77 100 116 123 174 268 285 306 317 324 332 368 557 585 594 598 608 718 726 819 821 822 825 826 827 830 835 844 854 882 906 909 917 921 959 996 998 1000 1002 1036 1043 1046 1060 1120 1122 1235 1238 1348 1354 1363 1369 1371 1413 1417 1419 1420 1548 1658 3098 3100 3126 3131 3134 3140 3146 3157 3159 3169", "structure_Å": "Ta1 0.00 0.00 2.55; C2 1.04 -1.31 4.32; H3 1.58 -0.84 5.14; C4 1.61 -1.70 3.07; H5 2.65 -1.58 2.77; C6 0.58 -2.31 2.30; H7 0.70 -2.77 1.32; C8 -0.62 -2.29 3.06; H9 -1.57 -2.70 2.74; C10 -0.33 -1.68 4.31; H11 -1.04 -1.53 5.12; C12 0.20 1.52 4.41; H13 0.84 1.29 5.26; C14 0.60 2.24 3.25; H15 1.58 2.66 3.04; C16 -0.56 2.37 2.43; H17 -0.60 2.93 1.49; C18 -1.65 1.71 3.05; H19 -2.66 1.64 2.66; C20 -1.18 1.19 4.29; H21 -1.78 0.66 5.02; H22 -1.53 -0.44 1.68; H23 1.57 0.38 1.79; H24 -0.03 0.87 0.74; Ta(s) 1.13 0.26 -0.65; Si(s) -1.21 -1.01 -0.03"}}, "notes": ["TaH3Cp2* is taken as it lands from the gas, with no full bond from its Ta to the slab. A form with one may be much lower, and may be the one in which it lands on another face.", "Whatever has over nine atoms other than H is in a wider cell than the rest. Each energy is taken against its own cell's clean slab."], "doubts": ["Some of these results are doubtful; see the notes after them."], "notes_on_the_results": {"doubts": ["On PET-MAD the molecule broke as it landed in 32 of 112 tries, so it probably also has a faster way to split than this one."]}, "run_times": ["a search for a fragment's poses with the learned potential PET-MAD (140 atoms): 1,735 s on 16 vCPUs (AMD EPYC).", "a search for a step's saddles with the learned potential PET-MAD (140 atoms): 1,690 s on 16 vCPUs (Intel Xeon).", "rev-vdW-DF2 search for a saddle and its ends in our DFT code, with the learned potential PET-MAD choosing the steps, 2 runs (140 atoms): 1,239 to 12,332 s each on 16 vCPUs (AMD EPYC, Intel Xeon).", "rev-vdW-DF2 relaxation of a slab in our DFT code (116 atoms): 125 s on 16 vCPUs (AMD EPYC).", "rev-vdW-DF2 single point on a slab in our DFT code, with a search for lower electronic states, 3 runs (116 to 140 atoms): 71 to 1,038 s each on 16 vCPUs (AMD EPYC, Intel Xeon).", "r²SCAN+rVV10 single point on a slab in our DFT code, with a search for lower electronic states, 2 runs (116 to 140 atoms): 211 to 283 s each on 16 vCPUs (AMD EPYC).", "optB88-vdW single point on a slab in our DFT code, with a search for lower electronic states, 2 runs (116 to 140 atoms): 76 to 102 s each on 16 vCPUs (AMD EPYC, Intel Xeon).", "RPBE single point on a slab in our DFT code, with a search for lower electronic states, 2 runs (116 to 140 atoms): 64 to 135 s each on 16 vCPUs (AMD EPYC).", "searches for saddles and their ends with a learned potential, and not DFT (140 atoms): 29 s on one shared H100.", "rev-vdW-DF2 force constants of an adsorbate by finite differences in our DFT code, 4 runs (140 atoms): 1,465 to 2,159 s each on 16 vCPUs (AMD EPYC)."]}